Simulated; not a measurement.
{"formula": "HfTiGe2O8", "space_group": "I-4m2", "property": "effective masses", "method": {"name": "r²SCAN without spin–orbit coupling or phonons, as the bare bands' conductivity masses, averaged over each edge's carriers at 300 K", "program": "The DFT code and BoltzTraP2 26.3.1"}, "notes": ["A carrier's mass is the harmonic mean over directions.", "The distance to the next band is the least at one k-point, among the states within 0.1 eV of the edge.", "Coordinates of k are in the reciprocal axes of the conventional cell.", "The remaining notes are on the crystal's structure and ground state.", "In a wide-gap oxide of Ti, V, Nb, Ta, Mo or W, the gap in r²SCAN is typically 0 to 15% below the measured edge of absorption, by our tests."], "caution": "Some of these results are doubtful; see the notes after them.", "values": {"electron_mass_mₑ": 5.0, "electron_masses_by_direction_mₑ": {"in the ab plane": 3.8, "along c": 13}, "electron_density_of_states_mass_mₑ": 9.0, "effective_density_of_conduction_states_at_300_K_per_cm3": 6.8e+20, "conduction_bottom_at": "zone-boundary point k = (0.5, 0.5, 0)", "distance_to_the_next_conduction_band_eV": 0.28, "hole_mass_mₑ": 2.2, "hole_masses_by_direction_mₑ": {"in the ab plane": 1.7, "along c": 4.1}, "hole_density_of_states_mass_mₑ": 4.7, "effective_density_of_valence_states_at_300_K_per_cm3": 2.5e+20, "valence_top_at": "Γ", "distance_to_the_next_valence_band_eV": 0.05}, "structure": {"cell": {"a": 6.525, "c": 6.232}, "sites": [["Hf", "2a", 0, 0, 0], ["Ti", "2c", 0, 0.5, 0.25], ["Ge", "2b", 0, 0, 0.5], ["Ge", "2d", 0, 0.5, 0.75], ["O", "8i", 0.1947, 0, 0.693], ["O", "8i", 0.3138, 0, 0.0522]], "relaxed_in": "r²SCAN", "starting_structure": "a calculated one from the Alexandria database"}, "ground_state": {"method": "r²SCAN", "program": "dft", "energy_above_hull_meV_per_atom": 110, "magnetic_order": "none"}, "notes_on_the_results": {"notes": ["HSE06 puts the valence top at zone-boundary point k = (0.5, 0, 0.5), so the holes' masses may differ from these."], "on_the_method": {"known_error": "We have no test on bands as narrow as its electrons', whose masses depend strongly on the functional, and whose real carriers often hop as small polarons, while in our tests the holes' masses of nine semiconductors were 13% off HSE06's."}}, "run_times": {"this_property": ["r²SCAN single point with band energies, 2 runs (12 atoms, 4×4×4 k-mesh): 9 s (bands at 14 k-points) and 15 s (bands at 59 k-points) on 4 vCPUs (AMD EPYC).", "r²SCAN single point with band energies, 4 runs (12 atoms, 4×4×4 k-mesh): from 11 s (bands at 261 k-points) to 22 s (bands at 320 k-points) on 16 vCPUs (AMD EPYC), summing to 65 s.", "BoltzTraP2, band interpolation and Boltzmann transport (12 atoms, 9 bands, 578 irreducible k-points): 30 s on 4 vCPUs (AMD EPYC).", "Together these used 21 vCPU-minutes."]}}